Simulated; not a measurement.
{"material": "amorphous Zr₈₀N₂₀", "nominal_atomic_percent": {"N": 20.0, "Zr": 80.0}, "how_its_cells_were_made": "The learned potential PET-MAD-S 1.6 cooled 6 melts of about 100 atoms (starting temperature 3400 to 3800 K) at 81 to 680 K/ps, with its pressure corrected to DFT's, to 45% of their starting temperature, and then to 300 K in a few ps. VASP, in r²SCAN at one k-point, without spin, then relaxed each glass's atoms and volume at 0 K. Springs keep nitrogen atoms from pairing while a cell is hot, so a real melt might lose that nitrogen as gas. So fast a quench leaves more disorder than a real glass has, and the composition may really crystallise or unmix.", "cell": "Number 4 of 4. One cell's values scatter about the glass's.", "atoms_in_the_cell": {"N": 20, "Zr": 80}, "structure": {"method": "A learned potential's quench, relaxed in r²SCAN by VASP.", "cubic_cell_side_angstrom": 12.49, "positions_angstrom": {"N": [[9.39, 7.39, 7.98], [4.45, 10.23, 6.85], [8.67, 5.44, 4.99], [8.34, 3.48, 7.11], [10.99, 11.06, 7.78], [9.69, 2.91, 3.76], [2.84, 9.53, 1.32], [3.24, 1.61, 11.05], [7.11, 0.32, 8.96], [11.54, 4.56, 1.62], [6.4, 9.31, 1.4], [9.89, 4.83, 11.3], [3.25, 7.53, 8.35], [6.14, 5.03, 6.27], [4.94, 11.68, 2.93], [6.31, 9.15, 10.55], [1.52, 5.44, 10.47], [2.27, 5.43, 1.95], [4.59, 7.06, 12.4], [12.4, 9.31, 10.11]], "Zr": [[7.84, 9.31, 3.25], [1.94, 1.81, 0.33], [11.27, 6.05, 7.79], [2.88, 11.69, 7.75], [7.69, 1.69, 10.56], [9.33, 4.97, 2.86], [9.61, 11.4, 2.06], [4.99, 6.29, 7.79], [7.96, 4.53, 12.42], [4.78, 1.24, 9.34], [4.38, 4.28, 5.23], [8.32, 1.31, 7.19], [1.08, 4.73, 0.25], [12.22, 12.36, 0.41], [7.46, 3.38, 4.94], [11.0, 1.39, 10.25], [0.31, 10.67, 6.35], [8.2, 2.0, 2.12], [9.55, 7.42, 5.58], [6.12, 11.62, 7.39], [3.37, 11.92, 10.97], [10.6, 3.15, 0.09], [10.01, 8.1, 2.26], [10.86, 8.99, 8.39], [0.21, 6.1, 2.85], [2.98, 3.75, 10.46], [0.96, 4.74, 5.41], [7.94, 9.15, 12.24], [3.92, 11.38, 4.91], [0.21, 9.38, 1.56], [3.24, 6.87, 10.61], [6.24, 7.06, 1.41], [0.1, 7.76, 5.65], [8.03, 5.75, 7.39], [7.73, 8.79, 8.69], [6.25, 7.0, 10.75], [6.44, 11.32, 10.5], [9.29, 10.87, 6.25], [5.95, 4.17, 10.33], [2.68, 7.45, 1.09], [2.42, 3.47, 2.97], [12.01, 4.46, 10.26], [1.67, 9.79, 11.63], [3.01, 3.06, 7.53], [4.16, 4.9, 0.55], [5.13, 1.94, 12.39], [1.46, 1.52, 5.42], [1.49, 1.44, 9.55], [1.47, 8.83, 8.63], [6.67, 6.34, 4.6], [4.72, 1.45, 5.86], [9.21, 3.73, 9.25], [6.16, 3.34, 7.65], [12.39, 11.39, 9.5], [11.87, 2.97, 2.99], [3.07, 11.59, 1.59], [10.12, 3.94, 5.82], [4.84, 1.38, 2.9], [1.77, 5.84, 8.24], [10.79, 6.21, 0.33], [0.24, 7.28, 10.91], [9.14, 11.59, 9.16], [6.37, 11.6, 1.23], [4.79, 9.27, 12.27], [10.91, 9.78, 11.69], [3.43, 6.39, 3.69], [12.45, 3.29, 7.65], [1.86, 9.38, 3.72], [0.71, 12.4, 3.3], [3.25, 8.48, 6.24], [9.15, 12.37, 12.13], [11.14, 10.03, 4.1], [9.37, 6.6, 10.15], [6.97, 12.08, 4.27], [6.25, 9.09, 5.88], [6.05, 4.17, 2.48], [11.27, 0.69, 7.32], [10.07, 0.89, 4.51], [4.63, 9.27, 8.91], [4.79, 9.39, 2.94]]}}, "density": {"method": "The volume that VASP's r²SCAN gave after the learned potential's quench.", "known_error": "Against 31 measured amorphous metals it was 3% high on average, and its root-mean-square error in a change was 9%.", "g_per_cm3": 6.46}, "resistivity": {"method": "Calculated by the Kubo–Greenwood formula, in r²SCAN without spin, by our plane-wave PAW DFT code, at 500 eV on a shifted 3×3×3 mesh. The formula's delta function is broadened to a half-width of 0.1 eV at 1/e of its height. The conductivity is averaged over the axes. The structure is VASP's relaxed one, with no thermal motion, so the temperature enters only by the Fermi function. Spin–orbit coupling, localisation beyond the cell, and a real sample's impurities, voids and surfaces are left out.", "known_error": "It narrowly missed our bar on 93 measured amorphous metals with under 40% of Mn, Fe and Co. It was about 10% low on average, and the root-mean-square error of the logarithm was 26% (32% among films), against 53% for one constant. By a split made afterwards, the 71 that are based on transition metals give 21% against 28%, with 83% of clearly different pairs in the right order, where our bar is 85%. All ten that measure over 300 µΩ cm came out at 0.4 to 0.7 of that. Only one of the 93 held nitrogen, and none was a boride or phosphide of an early transition metal.", "at_300_k_microohm_cm": 188.0, "at_other_broadenings_microohm_cm": {"0.05 eV": 184.0, "0.2 eV": 183.0, "0.4 eV": 176.0}, "notes_on_the_results": {"cautions": ["Among the checked alloys that were calculated at 100 to 200 µΩ cm, one constant did as well as this method (22%), so a small difference from another such alloy may not be real."]}}, "density_of_states": {"method": "Our sums over the same levels, in r²SCAN without spin, by our plane-wave PAW DFT code, each broadened by exp(−x²/s²) with s = 0.15 eV, and counting both spins.", "known_error": "It wasn't checked against measurements. A measured Sommerfeld coefficient is larger than the bare one, by the electrons' coupling to vibrations and spins.", "at_the_fermi_level_per_ev_and_atom": 0.81}, "run_times": ["r²SCAN ground state and Kubo–Greenwood sums in our DFT code (100 atoms): 268 s on 16 vCPUs (AMD EPYC)."]}